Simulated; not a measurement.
{"formula": "Zr3VFe4", "space_group": "P4/mmm", "property": "optical response and colour of a metal", "method": {"name": "r²SCAN", "program": "dft", "known_error": "In our tests on 21 metals, its reflectance near 633 nm missed the measured one by 4 percentage points in the median, but by 19 to 28 in copper, TiN and AuAl₂, and in an earlier test by 38 in VN."}, "notes": ["The spectrum is that of independent particles, without local fields or spin–orbit coupling. The free electrons' damping isn't calculated, but taken as 0.1 eV. The transitions between bands are smeared by 0.1 eV, and their lifetimes, which would smooth peaks and dips, are left out.", "A reflectance is a flat surface's at normal incidence, and the colour is that of its mirror reflection in daylight. They and ε are means over polarisations. The film is free-standing and has that mean ε, and the sunlight is AM1.5G. The sphere is far smaller than the wavelength, and a value for a range is a mean over photon energy.", "These are the figures of the magnetic order that is given, and can change much with that order. The plasma energy and colour can be far off if the moments are false.", "The lowest plasmon is taken as the first energy at which ε₁ rises through zero with an ε₂ under 2, or under 5 if that zero is sharp. The strongest peak of energy loss can lie far higher. Over 8 eV ε₁ often grazes zero, so the plasmon can be many eV wide, and another zero could have counted. Its energy hasn't been tested against measurement.", "The remaining notes are on the crystal's structure and ground state.", "r²SCAN puts the magnetic metals Cr, Fe and Co too low in energy beside many of their compounds, so one that has been made can seem unstable, most of all where that element is among its competing phases.", "r²SCAN can give a metal moments that are too large, or that the real one lacks, and can choose the wrong order."], "caution": "The crystal's structure or ground state is in some doubt; see the notes after the results.", "structure": {"cell": {"a": 3.151, "c": 12.71}, "sites": [["Zr", "1a", 0, 0, 0], ["Zr", "2g", 0, 0, 0.2542], ["V", "1b", 0, 0, 0.5], ["Fe", "2h", 0.5, 0.5, 0.1293], ["Fe", "2h", 0.5, 0.5, 0.3923]], "relaxed_in": "r²SCAN", "starting_structure": "a guess, made by putting other elements into a known structure and scaling its cell"}, "values": {"unscreened_plasma_energy_of_free_electrons_eV": 4.81, "least_unscreened_plasma_energy_over_polarisations_eV": 4.15, "polarisation_of_plasmon_and_onset": "across c", "lowest_plasmon_eV": 17.15, "interband_onset_eV": null, "reflectance_percent": {"450 nm": 49, "550 nm": 52, "633 nm": 52, "650 nm": 53}, "permittivity_at_633_nm": {"ε1": 1.4, "ε2": 20}, "interband_ε2": {"0.5 eV": 53, "0.75 eV": 32, "1 eV": 25, "1.25 eV": 26, "1.5 eV": 24, "2 eV": 20, "3 eV": 17, "5 eV": 11}, "colour_CIELAB": {"L*": 77, "a*": 0, "b*": 2, "C*": 2}, "sunlight_absorbed_by_an_opaque_piece_percent": 42, "daylight_through_a_10_nm_film_percent": 23, "width_of_hyperbolic_range_eV": 0.0, "absorption_of_a_small_sphere_in_water_um2_per_um3": {"400 to 700 nm": 13, "700 to 1350 nm": 5.6}, "mean_interband_ε2_from_800_to_2500_nm": 30}, "ground_state": {"method": "r²SCAN", "program": "dft", "energy_above_hull_meV_per_atom": 142, "magnetic_order": "ferrimagnetic", "kind_of_order_is_decided_in_this_method": false}, "notes_on_the_results": {"notes": ["The free electrons' plasma energy is 4.81 eV (5.1 across c and 4.1 along c). The plasmon is given for light polarised across c, where the crystal conducts best. That polarisation's ε₁ first rises through zero at 1.55 eV, but with an ε₂ of 24 that is too damped to count as a plasmon. The lowest zero that is sharp, or has little loss, is the plasmon at 17.15 eV.", "For light polarised across c, the ε₂ of the transitions between bands is already over 1 at 0.3 eV, the lowest energy that is looked at, so no onset is given. A clear window, in which it stays under 1 just above the plasmon, is looked for only where the plasmon lies under 5 eV.", "The absorption of a small sphere of it in water has no strong, clear peak between 0.5 and 5 eV, but rises to 47 μm² per μm³ by 5 eV. The sphere's plasmon needs ε₁ near −3.5 and a small ε₂.", "From 2.87 eV to 3.10 eV, ε₁ is negative for one polarisation and positive for another, and that is the widest of several such stretches. But to count as hyperbolic it has to be larger in size than ε₂ in both, and no such range is 0.05 eV wide. Within that stretch it comes nearest at 2.96 eV, where ε is 1.8 + 17i across c and −0.87 + 18i along c.", "The remaining notes are on the crystal's structure and ground state.", "The magnetic order is undecided, since the lowest states are too close to rank with confidence."]}, "run_times": {"this_property": ["r²SCAN single point with independent-particle optics (8 atoms, 676 k-points, 338-point k-mesh for the optics, 141 bands, k·p interpolation between the k-points, spin-polarised): 3.6 min on 4 vCPUs (AMD EPYC)."]}}